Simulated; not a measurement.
{"formula": "BaV8O21", "space_group": "P-1", "property": "point defect", "of": {"defect": "V vacancy", "site": ["V", "2i", 0.4553, 0.1803, 0.0753]}, "method": {"name": "r²SCAN supercell at one k-point, searched from several starting structures in PBEsol, corrected for its size, and set against HSE06's band edges", "program": "VASP 6.6.1, with our DFT code for the band edges and the permittivity, and pydefect 0.10.1 for the correction"}, "notes": ["But for a few atoms, the crystal's cell is nearly 2 copies of a smaller one. The smaller cell's bands and phonon branches are folded into this one's zone, so a gap may be direct, or a state or mode lie at Γ, only by that folding.", "O₂ is taken as no richer than at 1000 K and 1 bar, and all else is at 0 K.", "Each charge's spin was chosen at a k-point that splits degenerate levels, and in PBEsol unless another came close there, so a higher one may be the true one. Only the nearest neighbours are listed, so longer bonds may be left out. In such a compound of V, HSE06's gap may be too wide as well as too narrow, and the levels' depths err with it. The edges' error also passes into the formation energies of charged states, and of those with a shallow or localised carrier.", "The remaining notes are on the crystal's structure and ground state.", "The gap in r²SCAN is typically 20 to 30% too narrow, by our tests."], "caution": "Some of these results are doubtful; see the notes after them.", "values": {"host_band_gap_eV": 2.41, "stable_charges": [1, -1], "further_charges_may_be_stable": true, "transition_levels": [{"charges": "+1/-1", "above_valence_band_eV": 0.78, "below_conduction_band_eV": 1.64}], "formation_energy_with_fermi_level_at_valence_band_top_eV": {"+1": 4.33, "0": 5.19, "-1": 5.88, "-2": 8.58, "-3": 11.23, "-4": 13.64}, "formation_energy_with_fermi_level_in_mid_gap_eV": 4.68, "growth_for_these_energies": {"favours_the_defect": "most", "chemical_potentials_from_elements_at_0_K_eV": {"V": -5.92}, "in_equilibrium_with": ["the phases into which the crystal would decompose, in its place", "O₂ gas at 1000 K and 1 bar", "solid V₂O₅ from our own calculations"]}, "opposite_growth": {"chemical_potentials_from_elements_at_0_K_eV": {"V": -5.72}, "in_equilibrium_with": ["the phases into which the crystal would decompose, in its place", "solid BaV₂O₆ from the Materials Project", "solid V₂O₅ from our own calculations", "solid BaV₃O₈ from the Materials Project"], "adds_to_formation_energy_eV": 0.21}, "unpaired_electrons": {"+1": 0, "-1": 2}}, "structure": {"cell": {"a": 7.108, "b": 7.745, "c": 14.863, "alpha": 89.04, "beta": 89.86, "gamma": 76.87}, "sites": [["Ba", "2i", 0.2364, 0.053, 0.689], ["V", "2i", 0.0445, 0.8197, 0.9249], ["V", "2i", 0.083, 0.6637, 0.5214], ["V", "2i", 0.0712, 0.6195, 0.7293], ["V", "2i", 0.1568, 0.3772, 0.9275], ["V", "2i", 0.3426, 0.625, 0.0725], ["V", "2i", 0.4306, 0.3813, 0.269], ["V", "2i", 0.4117, 0.3397, 0.4762], ["V", "2i", 0.4553, 0.1803, 0.0753], ["O", "1a", 0, 0, 0], ["O", "1d", 0.5, 0, 0], ["O", "2i", 0.0249, 0.9098, 0.8264], ["O", "2i", 0.0319, 0.8154, 0.4455], ["O", "2i", 0.0639, 0.7698, 0.6242], ["O", "2i", 0.0959, 0.6111, 0.0335], ["O", "2i", 0.1071, 0.5716, 0.8587], ["O", "2i", 0.1423, 0.4236, 0.4667], ["O", "2i", 0.1325, 0.4251, 0.6878], ["O", "2i", 0.1727, 0.3335, 0.2611], ["O", "2i", 0.1913, 0.2344, 0.0492], ["O", "2i", 0.1931, 0.2236, 0.8555], ["O", "2i", 0.303, 0.7777, 0.1427], ["O", "2i", 0.3086, 0.765, 0.9514], ["O", "2i", 0.321, 0.6861, 0.7428], ["O", "2i", 0.3526, 0.5862, 0.523], ["O", "2i", 0.3907, 0.5706, 0.3123], ["O", "2i", 0.3927, 0.4274, 0.1408], ["O", "2i", 0.4026, 0.3872, 0.9652], ["O", "2i", 0.4324, 0.191, 0.5536], ["O", "2i", 0.4489, 0.2289, 0.3752], ["O", "2i", 0.4837, 0.0892, 0.1734]], "relaxed_in": "r²SCAN", "starting_structure": "a calculated one from the Materials Project"}, "ground_state": {"method": "r²SCAN", "program": "our DFT code", "energy_above_hull_meV_per_atom": 9, "magnetic_order": "none"}, "notes_on_the_results": {"notes": ["Charges from +1 to −5 were calculated, in a supercell of 120 atoms whose images lie 9.2 Å apart. There, at one mean-value k-point, away from Γ, VASP relaxed 68 defect structures with PBEsol, and then, with r²SCAN, the best at each charge that the defect held. A relaxation stops, often at its first step in the second functional, once it is predicted to gain under 4 meV more in the first or 8 meV in the second, and that gain is counted. One that runs out of steps may have up to 50 meV left. The size correction (after Kumagai and Oba) uses a static permittivity of 13 to 31 by axis. Of two sites it is on the one that is lowest at a charge of −5, by 2.81 eV in PBEsol. Its other charges were started only there, and on another site its levels may differ. Of the eight sites that V has, only three were calculated.", "Aligned by the mean electrostatic potential, HSE06's valence-band top lies 0.59 eV below r²SCAN's, and its conduction-band bottom 0.46 eV above r²SCAN's, whose gap is 1.37 eV with the supercell's settings. Unless it is said below, a deep level stays put while those edges move, so its depth changes by that edge's shift.", "The level (+1/−1) takes more than one electron at once, but there the charge 0 lies 0.08 eV higher, so near that a negative U isn't shown.", "At a charge of −1, with two unpaired electrons and 97% of the atoms' spin on two O, one O atom nearby moves 1.6 Å, and then has 1 O at 1.21 Å. At a charge of +1, one O atom nearby moves 1.4 Å, into the empty site, and then has 2 O at 1.35 to 1.52 Å, while one other O atom moves 1.1 Å towards the site, and 4 atoms have between them formed 3 O–O bonds of 1.35 to 1.53 Å.", "At a charge of −3 it or the atoms near it can rearrange, but the best such structure that was found misses being stable by 0.52 eV where it comes nearest: one O atom nearby moves 1.4 Å, and then has 1 O at 1.46 Å.", "These energies put the crystal 9 meV per atom above its competing phases of other formulas, which is within the functional's error, so it is taken as level with them, which narrows the chemical potentials' range or fixes them.", "At a charge of +1 the defect can capture an electron from the conduction-band bottom, which frees 1.55 eV. Its luminescence isn't settled, since with the atoms held the charge of 0 didn't stay on the defect, so these numbers are only for information. The atoms then move, by 6.8 amu^½ Å in mass-weighted distance, and give 1.30 eV to phonons, so the emission peaks at 0.26 eV. Of that relaxation, 0.17 eV is the correction for the cell's size, mostly for the ions' polarisation beyond it. The motion and its forces are only those within the cell. By the forces that set off that motion, the phonons' mean energy is 24 meV, and so the Huang–Rhys factor is 53. That makes the band 0.42 eV wide at half its height in the cold, and 0.63 eV at 300 K. The two states' parabolas cross 0.01 eV up, which is the classical barrier to capture without light. Any error in HSE06's gap passes into these energies. This capture is at the level (+1/0), 0.86 eV above the valence-band top and 1.55 eV below the conduction-band bottom. That isn't among the levels above, since the state at a charge of 0 misses being stable by 0.08 eV where it comes nearest. In that state, with one unpaired electron and 85% of the atoms' spin on two O, one O atom nearby moves 2.0 Å, into the empty site, and then has 2 O at 1.30 to 1.44 Å.", "It didn't settle on every site, so a lower one may have been missed. At a charge of −3 or above, the vacancy's holes can bond the anions around it in many ways. So further starting structures brought those anions together, or moved one towards the empty site. The most promising new structures, if any, were also relaxed in r²SCAN, and count where it finds them clearly lower. A still lower one isn't ruled out.", "These numbers aren't settled, and are only for information. With the Fermi level at the valence-band top, the formation energy came out at 16.77 eV at a charge of −5."], "on_the_method": {"known_error": "This sort of defect wasn't checked systematically, but donors' levels deeper than 0.1 eV were 0.4 eV from measured ones on average, and anion vacancies' 0.6 eV; formation energies were 0.5 eV off for Schottky and Frenkel pairs, nearly all in halides, and a like calculation of neutral oxygen vacancies was 0.8 eV off."}}, "run_times": {"this_property": ["Our DFT code, r²SCAN single point (60 atoms, 18 k-points): 47 s on 4 vCPUs (Intel Xeon 6975P-C).", "Our DFT code, HSE06 single point (60 atoms, 12 k-points): 5.7 min on 32 vCPUs (Intel Xeon).", "Our DFT code, r²SCAN single point with band energies (60 atoms, 24 k-points, bands at 4 k-points): 18 s on 16 vCPUs (AMD EPYC).", "Our DFT code, r²SCAN DFPT Γ-point phonons, permittivity and Born charges with their ground state (60 atoms, 32 k-points, further k-points of its own for the field's response): 32 min on 16 vCPUs (AMD EPYC).", "pydefect, finite-size charge corrections, 71 runs: 2 to 5 s each on 4 vCPUs, summing to 3.2 min.", "Its runs, timed or not, include those on the perfect crystal, and any on an element, but not those behind its hull of competing phases."]}}